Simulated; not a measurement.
{"series": "A free film of a compound in the phase rock salt (Fm-3m) with (110) faces, 10 layers of cations thick, in a 2×2 cell, at its crystal's own lattice, with 2 × (HF taken up) on each face of the cell", "what_changes": "the compound", "about": "These values are gathered from the members' own records, and the series may have further members that aren't given here. A pair of members is compared in the methods that have both. The methods disagree on it if two put it in opposite orders, each by more than any stated margin, and it's otherwise too close to tell if one is within that margin. Signs are counted likewise. A percentage is null where the mean size is within the margin. Agreement between methods doesn't show that they're right.", "quantities": [{"quantity": "the mean surface energy of its two faces, against free HF at 0 K, in J/m²", "methods_and_checks": ["Single points, in VASP unless another code is named, on r²SCAN+rVV10 structures that the learned potential PET-MAD searched, at 0 K with static nuclei. One-shot HSE06 is HSE06's energy and levels on r²SCAN+rVV10's orbitals, without self-consistency. It hasn't been checked against measurements. A search with twice the effort, from another seed, found a lower form, by over 0.02 J/m², in 3 of 34 films with an ending or moved ions that keep their phase. The largest gain was 0.09 J/m², or 8% of their mean surface energy. The records give the forms so found, but a film with no such start may have missed as much."], "members": [{"member": "AlN", "r²SCAN+rVV10": 0.823, "r²SCAN": 0.617, "PBEsol": 0.751, "LDA": 0.65, "one-shot HSE06": 0.71}, {"member": "GaN", "note": "A film that we count as having left this phase is 2.47 J/m² lower in r²SCAN+rVV10. Any faces with which it leaves its phase are passed over, so its faces needn't be those that it has at other thicknesses. The bare film that its change counts from is only metastable, 1.18 J/m² over one that has left the phase, in r²SCAN+rVV10.", "r²SCAN+rVV10": 0.246, "r²SCAN": -0.002, "PBEsol": 0.048, "LDA": -0.019, "one-shot HSE06": 0.036}, {"member": "MgO", "r²SCAN+rVV10": 0.54, "r²SCAN": 0.407, "PBEsol": 0.422, "LDA": 0.39, "one-shot HSE06": 0.395}], "agreement": {"margin": 0.02, "all methods": {"on_each_member's_sign": {"agree": 2, "disagree": 0, "too_close_to_tell": 1}, "on_each_pair's_order": {"agree": 3, "disagree": 0}}, "r²SCAN against r²SCAN+rVV10": {"on_each_member's_sign": {"agree": 2, "disagree": 0, "too_close_to_tell": 1}, "on_each_pair's_order": {"agree": 3, "disagree": 0}, "mean_difference": -0.196, "mean_absolute_difference_as_percent_of_the_mean_size": 36.5, "mean_absolute_difference_in_changes_between_members_as_percent_of_their_mean_size": 19.9}, "PBEsol against r²SCAN+rVV10": {"on_each_member's_sign": {"agree": 3, "disagree": 0}, "on_each_pair's_order": {"agree": 3, "disagree": 0}, "mean_difference": -0.129, "mean_absolute_difference_as_percent_of_the_mean_size": 24.1, "mean_absolute_difference_in_changes_between_members_as_percent_of_their_mean_size": 21.8}, "LDA against r²SCAN+rVV10": {"on_each_member's_sign": {"agree": 2, "disagree": 0, "too_close_to_tell": 1}, "on_each_pair's_order": {"agree": 3, "disagree": 0}, "mean_difference": -0.196, "mean_absolute_difference_as_percent_of_the_mean_size": 36.5, "mean_absolute_difference_in_changes_between_members_as_percent_of_their_mean_size": 19.9}, "one-shot HSE06 against r²SCAN+rVV10": {"on_each_member's_sign": {"agree": 3, "disagree": 0}, "on_each_pair's_order": {"agree": 3, "disagree": 0}, "mean_difference": -0.156, "mean_absolute_difference_as_percent_of_the_mean_size": 29.1, "mean_absolute_difference_in_changes_between_members_as_percent_of_their_mean_size": 16.8}}}, {"quantity": "the film's energy over the compound's usual crystal, against free HF at 0 K, in meV per cation", "methods_and_checks": ["Single points, in VASP unless another code is named, on r²SCAN+rVV10 structures that the learned potential PET-MAD searched, at 0 K with static nuclei. One-shot HSE06 is HSE06's energy and levels on r²SCAN+rVV10's orbitals, without self-consistency. It hasn't been checked against measurements. A search with twice the effort, from another seed, found a lower form, by over 0.02 J/m², in 3 of 34 films with an ending or moved ions that keep their phase. The largest gain was 0.09 J/m², or 8% of their mean surface energy. The records give the forms so found, but a film with no such start may have missed as much."], "members": [{"member": "AlN", "r²SCAN+rVV10": 407.1, "r²SCAN": 419.4, "PBEsol": 314.8, "LDA": 281.3, "one-shot HSE06": 416.2}, {"member": "GaN", "note": "A film that we count as having left this phase is 2.47 J/m² lower in r²SCAN+rVV10. Any faces with which it leaves its phase are passed over, so its faces needn't be those that it has at other thicknesses. The bare film that its change counts from is only metastable, 1.18 J/m² over one that has left the phase, in r²SCAN+rVV10.", "r²SCAN+rVV10": 906.4, "r²SCAN": 929.1, "PBEsol": 880.8, "LDA": 869.5, "one-shot HSE06": 977.3}, {"member": "MgO", "r²SCAN+rVV10": 83.6, "r²SCAN": 63.0, "PBEsol": 65.3, "LDA": 60.4, "one-shot HSE06": 61.1}], "agreement": {"margin": 3.0, "all methods": {"on_each_member's_sign": {"agree": 3, "disagree": 0}, "on_each_pair's_order": {"agree": 3, "disagree": 0}}, "r²SCAN against r²SCAN+rVV10": {"on_each_member's_sign": {"agree": 3, "disagree": 0}, "on_each_pair's_order": {"agree": 3, "disagree": 0}, "mean_difference": 4.8, "mean_absolute_difference_as_percent_of_the_mean_size": 4.0, "mean_absolute_difference_in_changes_between_members_as_percent_of_their_mean_size": 5.3}, "PBEsol against r²SCAN+rVV10": {"on_each_member's_sign": {"agree": 3, "disagree": 0}, "on_each_pair's_order": {"agree": 3, "disagree": 0}, "mean_difference": -45.4, "mean_absolute_difference_as_percent_of_the_mean_size": 9.7, "mean_absolute_difference_in_changes_between_members_as_percent_of_their_mean_size": 9.0}, "LDA against r²SCAN+rVV10": {"on_each_member's_sign": {"agree": 3, "disagree": 0}, "on_each_pair's_order": {"agree": 3, "disagree": 0}, "mean_difference": -62.0, "mean_absolute_difference_as_percent_of_the_mean_size": 13.3, "mean_absolute_difference_in_changes_between_members_as_percent_of_their_mean_size": 12.5}, "one-shot HSE06 against r²SCAN+rVV10": {"on_each_member's_sign": {"agree": 3, "disagree": 0}, "on_each_pair's_order": {"agree": 3, "disagree": 0}, "mean_difference": 19.2, "mean_absolute_difference_as_percent_of_the_mean_size": 7.3, "mean_absolute_difference_in_changes_between_members_as_percent_of_their_mean_size": 11.4}}}, {"quantity": "the film's gap, in eV", "methods_and_checks": ["Single points, in VASP unless another code is named, on r²SCAN+rVV10 structures that the learned potential PET-MAD searched, at 0 K with static nuclei. One-shot HSE06 is HSE06's energy and levels on r²SCAN+rVV10's orbitals, without self-consistency. The crystals' ionisation energies in HSE06, one-shot or self-consistent, against 9 from photoemission on oxides and GaN: 7% off on average (our mark is 10%), and 3 are too large in size; the changes between them are 71% off (mark 50%), and 24 of 27 go the right way. This missed our marks. A search with twice the effort, from another seed, found a lower form, by over 0.02 J/m², in 3 of 34 films with an ending or moved ions that keep their phase. The largest gain was 0.09 J/m², or 8% of their mean surface energy. The records give the forms so found, but a film with no such start may have missed as much. With hydrogen on the faces, the levels depend on which of several nearly tied arrangements is lowest. In 33 of our first 94 watered films with several forms, those within 0.1 eV of each other differed by over 0.5 eV in the vacuum's step, and by up to 1.9 eV, or 30% of an ionisation energy. One-shot gaps are wider than self-consistent ones by 10% in TiO2, 32% in CeO2, and within 5% of them in our other compounds that had both."], "members": [{"member": "AlN", "r²SCAN+rVV10": 2.75, "one-shot HSE06": 3.52}, {"member": "GaN", "note": "A film that we count as having left this phase is 2.47 J/m² lower in r²SCAN+rVV10. Any faces with which it leaves its phase are passed over, so its faces needn't be those that it has at other thicknesses. The bare film that its change counts from is only metastable, 1.18 J/m² over one that has left the phase, in r²SCAN+rVV10.", "r²SCAN+rVV10": 1.6, "one-shot HSE06": 2.33}, {"member": "MgO", "r²SCAN+rVV10": 4.38, "one-shot HSE06": 5.4}], "agreement": {"margin": 0.05, "one-shot HSE06 against r²SCAN+rVV10": {"on_each_member's_sign": {"agree": 3, "disagree": 0}, "on_each_pair's_order": {"agree": 3, "disagree": 0}, "mean_difference": 0.84, "mean_absolute_difference_as_percent_of_the_mean_size": 28.9, "mean_absolute_difference_in_changes_between_members_as_percent_of_their_mean_size": 10.4}}}, {"quantity": "the crystal's ionisation energy through the film's faces, as their mean, in eV", "methods_and_checks": ["Single points, in VASP unless another code is named, on r²SCAN+rVV10 structures that the learned potential PET-MAD searched, at 0 K with static nuclei. One-shot HSE06 is HSE06's energy and levels on r²SCAN+rVV10's orbitals, without self-consistency. The crystals' ionisation energies in HSE06, one-shot or self-consistent, against 9 from photoemission on oxides and GaN: 7% off on average (our mark is 10%), and 3 are too large in size; the changes between them are 71% off (mark 50%), and 24 of 27 go the right way. This missed our marks. A search with twice the effort, from another seed, found a lower form, by over 0.02 J/m², in 3 of 34 films with an ending or moved ions that keep their phase. The largest gain was 0.09 J/m², or 8% of their mean surface energy. The records give the forms so found, but a film with no such start may have missed as much. With hydrogen on the faces, the levels depend on which of several nearly tied arrangements is lowest. In 33 of our first 94 watered films with several forms, those within 0.1 eV of each other differed by over 0.5 eV in the vacuum's step, and by up to 1.9 eV, or 30% of an ionisation energy. One-shot gaps are wider than self-consistent ones by 10% in TiO2, 32% in CeO2, and within 5% of them in our other compounds that had both."], "members": [{"member": "AlN", "r²SCAN+rVV10": 5.26, "one-shot HSE06": 5.81}, {"member": "GaN", "note": "A film that we count as having left this phase is 2.47 J/m² lower in r²SCAN+rVV10. Any faces with which it leaves its phase are passed over, so its faces needn't be those that it has at other thicknesses. The bare film that its change counts from is only metastable, 1.18 J/m² over one that has left the phase, in r²SCAN+rVV10.", "r²SCAN+rVV10": 5.39, "one-shot HSE06": 5.87}, {"member": "MgO", "r²SCAN+rVV10": 7.1, "one-shot HSE06": 7.88}], "agreement": {"margin": 0.05, "one-shot HSE06 against r²SCAN+rVV10": {"on_each_member's_sign": {"agree": 3, "disagree": 0}, "on_each_pair's_order": {"agree": 3, "disagree": 0}, "mean_difference": 0.603, "mean_absolute_difference_as_percent_of_the_mean_size": 10.2, "mean_absolute_difference_in_changes_between_members_as_percent_of_their_mean_size": 16.3}}}, {"quantity": "the energy of the change from the bare film, against free HF at 0 K, in eV for each (HF taken up)", "methods_and_checks": ["Single points, in VASP unless another code is named, on r²SCAN+rVV10 structures that the learned potential PET-MAD searched, at 0 K with static nuclei. One-shot HSE06 is HSE06's energy and levels on r²SCAN+rVV10's orbitals, without self-consistency. It hasn't been checked against measurements. A search with twice the effort, from another seed, found a lower form, by over 0.02 J/m², in 3 of 34 films with an ending or moved ions that keep their phase. The largest gain was 0.09 J/m², or 8% of their mean surface energy. The records give the forms so found, but a film with no such start may have missed as much."], "members": [{"member": "AlN", "r²SCAN+rVV10": -4.291, "r²SCAN": -4.203, "PBEsol": -3.834, "LDA": -4.217, "one-shot HSE06": -4.039}, {"member": "GaN", "note": "A film that we count as having left this phase is 2.47 J/m² lower in r²SCAN+rVV10. Any faces with which it leaves its phase are passed over, so its faces needn't be those that it has at other thicknesses. The bare film that its change counts from is only metastable, 1.18 J/m² over one that has left the phase, in r²SCAN+rVV10.", "r²SCAN+rVV10": -3.323, "r²SCAN": -3.219, "PBEsol": -2.94, "LDA": -3.332, "one-shot HSE06": -3.198}, {"member": "MgO", "r²SCAN+rVV10": -3.348, "r²SCAN": -3.267, "PBEsol": -3.006, "LDA": -3.342, "one-shot HSE06": -3.118}], "agreement": {"margin": 0.03, "all methods": {"on_each_member's_sign": {"agree": 3, "disagree": 0}, "on_each_pair's_order": {"agree": 2, "disagree": 1}}, "r²SCAN against r²SCAN+rVV10": {"on_each_member's_sign": {"agree": 3, "disagree": 0}, "on_each_pair's_order": {"agree": 2, "disagree": 0, "too_close_to_tell": 1}, "mean_difference": 0.091, "mean_absolute_difference_as_percent_of_the_mean_size": 2.5, "mean_absolute_difference_in_changes_between_members_as_percent_of_their_mean_size": 2.4}, "PBEsol against r²SCAN+rVV10": {"on_each_member's_sign": {"agree": 3, "disagree": 0}, "on_each_pair's_order": {"agree": 2, "disagree": 0, "too_close_to_tell": 1}, "mean_difference": 0.394, "mean_absolute_difference_as_percent_of_the_mean_size": 10.8, "mean_absolute_difference_in_changes_between_members_as_percent_of_their_mean_size": 11.9}, "LDA against r²SCAN+rVV10": {"on_each_member's_sign": {"agree": 3, "disagree": 0}, "on_each_pair's_order": {"agree": 2, "disagree": 0, "too_close_to_tell": 1}, "mean_difference": 0.0237, "mean_absolute_difference_as_percent_of_the_mean_size": 0.8, "mean_absolute_difference_in_changes_between_members_as_percent_of_their_mean_size": 8.6}, "one-shot HSE06 against r²SCAN+rVV10": {"on_each_member's_sign": {"agree": 3, "disagree": 0}, "on_each_pair's_order": {"agree": 2, "disagree": 0, "too_close_to_tell": 1}, "mean_difference": 0.202, "mean_absolute_difference_as_percent_of_the_mean_size": 5.5, "mean_absolute_difference_in_changes_between_members_as_percent_of_their_mean_size": 13.1}}}, {"quantity": "the mean surface stress, in N/m", "methods_and_checks": ["Single points, in VASP unless another code is named, on r²SCAN+rVV10 structures that the learned potential PET-MAD searched, at 0 K with static nuclei. One-shot HSE06 is HSE06's energy and levels on r²SCAN+rVV10's orbitals, without self-consistency. It hasn't been checked against measurements. A search with twice the effort, from another seed, found a lower form, by over 0.02 J/m², in 3 of 34 films with an ending or moved ions that keep their phase. The largest gain was 0.09 J/m², or 8% of their mean surface energy. The records give the forms so found, but a film with no such start may have missed as much."], "members": [{"member": "AlN", "r²SCAN+rVV10": -2.39}, {"member": "GaN", "note": "A film that we count as having left this phase is 2.47 J/m² lower in r²SCAN+rVV10. Any faces with which it leaves its phase are passed over, so its faces needn't be those that it has at other thicknesses. The bare film that its change counts from is only metastable, 1.18 J/m² over one that has left the phase, in r²SCAN+rVV10.", "r²SCAN+rVV10": -2.22}, {"member": "MgO", "r²SCAN+rVV10": -0.81}]}]}